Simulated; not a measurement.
{"fragment": "cyclo[CH2CH2CH2CH2CHCH]", "formula": "C6H10", "face": "Mo₅Si₃(110)", "about": "Part of a network of reactions for the thermal atomic layer deposition of Mo5Si3 on itself. The slab was cut from the crystal at rev-vdW-DF2's lattice (a = 9.661, c = 4.905 Å), and is 6.8 Å thick, with its lowest 39% of atoms held and Si outermost. In rev-vdW-DF2 it had the lowest surface energy of 18 endings of 3 low-index faces that aren't polar, each in its smallest cell, at chemical potentials midway between those of the film's equilibria with its two neighbouring solids. In rev-vdW-DF2's tests of this slab with Cl, CO and an adatom, a finer k-mesh than the energies' moved an energy of adsorption by up to 0.01 eV (0.7%), a wider cell (where the site was the same) by 0.010 eV (0.5%), and more held layers by 0.11 eV (5.8%), where the percentages are of those energies' mean size.", "method": "Plane-wave PAW DFT. rev-vdW-DF2 made the structures and vibrations, from starts that learned potentials proposed, and r²SCAN+rVV10, optB88-vdW and RPBE are single points on those structures. optB88-vdW is close kin to rev-vdW-DF2, so their agreement shows little, and RPBE has no dispersion, so it binds large fragments too weakly. A star marks what is adsorbed. Each fragment is alone in its cell on a clean face, where a film that grows is crowded and rough. Energies are electronic, with no zero-point energy unless they say so. The slab is Mo30Si24, with its lowest 21 atoms held, in a cell of 1.01 nm² by 25 Å, with a dipole correction. Its k-mesh is 2×2 shifted for structures and 3×3 for energies, which are extrapolated from a Gaussian smearing of 0.2 eV. Each energy had a search for lower electronic states. rev-vdW-DF2's also tested for a magnet, and the other methods have spin only where it found one. Free molecules and solids were relaxed in rev-vdW-DF2 too, in cells and meshes of their own, and each method has one cutoff for them and the slab. Atoms count as bonded within 1.22 times the sum of their covalent radii plus 0.1 Å, and hollows of different stacking aren't told apart. Wavenumbers are with the slab held still, so by the reduced mass the stretch of a bond to one of its atoms is too low, by up to about half where that atom is much the lighter.", "search": "The learned potential PET-MAD relaxed 112 starts, which were made by docking it at random sites. It then tried 96 changes to the lowest. Another learned potential relaxed 144 more starts. DFT relaxed 4 of the proposed structures.", "known_errors": ["Against 9 binding energies of H, O and small molecules on Ru, Rh and Ir, derived from measurements, the mean absolute error was 0.33 eV (29% of the mean size) in rev-vdW-DF2, 0.49 (43%) in r²SCAN+rVV10, 0.33 (29%) in optB88-vdW and 0.29 (25%) in RPBE. In rev-vdW-DF2, all of them were too strong. RPBE's error is mostly that of NH₃ and two alkanes, which it binds too weakly or not at all. In rev-vdW-DF2, 7 differences between them of over 0.2 eV (0.61 on average) were 25% off, and 100% had the right sign. So rev-vdW-DF2 missed our pass mark (0.2 eV and 25%, with differences under 50% off and 85% right in sign). Trends between faces are barely tested. No measured case had a halogen, a precursor or a large ligand, or was on Mo or a compound.", "A random 75 early fragments were searched again, about three times as hard and from another seed. In rev-vdW-DF2 that found a state over 0.1 eV lower (3% of a mean formation energy) in 6 of them, by at most 0.8 eV. The larger ones among them had had about 50 to 65 starts on PET-MAD, where later ones have 112."], "adsorption_energy_eV": {"reaction": "cyclo[CH2CH2CH2CH2CHCH](g) → cyclo[CH2CH2CH2CH2CHCH]*", "rev-vdW-DF2": -1.44, "r²SCAN+rVV10": -1.6, "optB88-vdW": -1.44, "RPBE": -0.33, "range": "1.27 eV, 106% of their mean size (0.16 eV without RPBE)", "signs": "agree"}, "formation_energy_eV": {"reaction": "6 CH4(g) → cyclo[CH2CH2CH2CH2CHCH]* + 7 H2(g)", "rev-vdW-DF2": 3.79, "r²SCAN+rVV10": 4.31, "optB88-vdW": 3.77, "RPBE": 5.7, "range": "1.93 eV, 44% of their mean size (0.54 eV without RPBE)", "signs": "agree"}, "desorption": {"about": "Whole, by detailed balance with an ideal gas, assuming that every collision sticks with no barrier, on 15 sites a nm². It may react sooner. The adsorbate's atoms vibrate harmonically on a rigid slab, with imaginary modes and those under 50 cm⁻¹ raised to that, which understates the entropy of what is loosely bound.", "°C": [200, 300, 400], "rev-vdW-DF2_zero_point_change_on_adsorbing_eV": 0.02, "free_energy_of_adsorption_at_10_Pa_eV": {"rev-vdW-DF2": [-0.07, 0.21, 0.48], "r²SCAN+rVV10": [-0.23, 0.05, 0.33], "optB88-vdW": [-0.08, 0.2, 0.48]}, "log10_rate_constant_per_s": {"rev-vdW-DF2": [3.2, 5.7, 7.5], "r²SCAN+rVV10": [1.5, 4.3, 6.3], "optB88-vdW": [3.1, 5.7, 7.5], "range": [1.7, 1.4, 1.2]}, "unbound_at_this_structure_or_too_weakly_bound_for_a_rate_in": ["RPBE"]}, "in_rev-vdW-DF2": {"bonded": "C to 1 Si (×2)", "bonds_to_the_slab_Å": {"C1–Si(s)": [1.94], "C3–Si(s)": [1.93]}, "own_bonds_Å": {"C1–C3": 1.54, "C3–C5": 1.53, "C5–C8": 1.53, "C8–C11": 1.53, "C1–C14": 1.53, "C11–C14": 1.53}, "bader_charge_e": -1.15, "bader_charges_e": {"C1": -0.6, "C3": -0.6, "C5": 0.03, "C8": 0.05, "C11": 0.04, "C14": 0.05}, "work_function_eV": {"clean": 4.92, "with_it": 4.2}, "largest_move_of_a_slab_atom_Å": 0.13, "wavenumbers_cm-1": "50 70 120 156 217 251 343 411 457 465 584 655 772 811 849 859 889 955 988 1018 1024 1057 1074 1093 1132 1150 1234 1241 1257 1270 1295 1312 1328 1333 1359 1420 1429 1436 2607 2888 2899 2905 2912 2923 2936 2953 2964 2969", "poses_and_their_eV_above_it_on_the_structures_mesh": [["C to 1 Si (×2)", 0.0], ["C to 1 Si (×2)", 0.03], ["C to 1 Si (×2)", 0.11]], "structure_Å": "C1 0.00 0.00 1.88; H2 -0.72 -0.84 1.97; C3 1.43 -0.58 1.86; H4 1.55 -1.38 2.61; C5 2.49 0.50 2.08; H6 3.50 0.06 2.13; H7 2.54 1.19 1.19; C8 2.20 1.42 3.27; H9 2.23 0.82 4.21; H10 2.99 2.18 3.35; C11 0.83 2.07 3.11; H12 0.61 2.74 3.96; H13 0.83 2.70 2.20; C14 -0.27 1.01 3.00; H15 -0.32 0.45 3.96; H16 -1.25 1.47 2.85; Si(s) -0.31 0.53 0.04; Si(s) 1.59 -1.26 0.05"}, "run_times": ["a search for a fragment's poses with the learned potential PET-MAD (70 atoms): 728 s on 16 vCPUs (Intel Xeon).", "relaxations with a learned potential, and not DFT (70 atoms): 11 s on one shared H100.", "rev-vdW-DF2 relaxation of a slab, 5 runs (54 to 70 atoms): 20 to 272 s each on 16 vCPUs (AMD EPYC, Intel Xeon).", "rev-vdW-DF2 single point on a slab, with a search for lower electronic states, 3 runs (54 to 70 atoms): 17 to 332 s each on 16 vCPUs (AMD EPYC, Intel Xeon).", "r²SCAN+rVV10 single point on a slab, with a search for lower electronic states, 2 runs (54 to 70 atoms): 51 to 74 s each on 16 vCPUs (AMD EPYC).", "optB88-vdW single point on a slab, with a search for lower electronic states, 2 runs (54 to 70 atoms): 41 to 115 s each on 16 vCPUs (Intel Xeon).", "RPBE single point on a slab, with a search for lower electronic states, 2 runs (54 to 70 atoms): 24 to 41 s each on 16 vCPUs (AMD EPYC, Intel Xeon).", "rev-vdW-DF2 force constants of an adsorbate by finite differences in the DFT code, 3 runs (70 atoms): 256 to 568 s each on 16 vCPUs (AMD EPYC, Intel Xeon)."]}